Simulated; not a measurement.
{"formula": "YBi3Cr4O12", "space_group": "Pm", "property": "effective masses", "method": {"name": "r²SCAN+U without spin–orbit coupling or phonons, as the bare bands' conductivity masses, averaged over each edge's carriers at 300 K", "program": "The DFT code and BoltzTraP2 26.3.1", "known_error": "We have no test on magnets, whose masses depend strongly on the functional and the U."}, "notes": ["A carrier's mass is the harmonic mean over directions.", "The distance to the next band is the least at one k-point, among the states within 0.1 eV of the edge.", "Spin–orbit coupling on its heavy atoms can change the masses markedly.", "The moments are held in their order, which a real crystal may have lost at 300 K. Another order, even of nearly the same energy, can halve or double a heavy mass.", "These masses can depend strongly on the U, and with the same U two codes differed by a quarter in one of our tests. Real carriers in such a crystal may hop as small polarons, which are left out.", "Coordinates of k are in the reciprocal axes of the conventional cell.", "The remaining notes are on the crystal's structure and ground state.", "In our tests on oxides, the gap in r²SCAN with a U missed measured ones by 0.5 eV on average, and was about as often too wide as too narrow.", "With spin–orbit coupling a gap in r²SCAN+U is usually too narrow, so it needn't be nearer the real one than the gap without.", "r²SCAN+U can choose the wrong magnetic order, or give one to a crystal that really has none."], "caution": "Some of these results are doubtful; see the notes after them.", "values": {"electron_mass_mₑ": 1.3, "electron_masses_by_direction_mₑ": {"along b": 1.1, "at 5° from [10−1]": 1.3, "at 7° from [101]": 1.7}, "electron_density_of_states_mass_mₑ": 3.0, "effective_density_of_conduction_states_at_300_K_per_cm3": 1.3e+20, "conduction_bottom_at": "zone-boundary point k = (0.5, 0, −0.5)", "distance_to_the_next_conduction_band_of_its_spin_eV": 0.0, "hole_mass_mₑ": 2.1, "hole_masses_by_direction_mₑ": {"at 8° from the normal to the ab plane": 1.3, "at 8° from a": 2.0, "along b": 6.7}, "hole_density_of_states_mass_mₑ": 3.2, "effective_density_of_valence_states_at_300_K_per_cm3": 1.4e+20, "valence_top_at": "zone-boundary point k = (0, 0.5, 0.5)", "distance_to_the_next_valence_band_of_its_spin_eV": 0.17}, "structure": {"cell": {"a": 5.367, "b": 7.697, "c": 5.566, "beta": 90.03}, "sites": [["Y", "1a", -0.0003, 0, 0.0013], ["Bi", "1a", 0.4752, 0, 0.5101], ["Bi", "1b", 0.4964, 0.5, 0.6098], ["Bi", "1b", 0.9783, 0.5, 0.1077], ["Cr", "2c", 0.4846, 0.2467, 0.063], ["Cr", "2c", 0.9847, 0.2476, 0.5616], ["O", "1a", 0.5868, 0, 0.0862], ["O", "1a", 0.8948, 0, 0.5967], ["O", "1b", 0.076, 0.5, 0.538], ["O", "1b", 0.3952, 0.5, 0.0406], ["O", "2c", 0.1788, 0.1987, 0.2603], ["O", "2c", 0.2771, 0.1983, 0.7732], ["O", "2c", 0.6796, 0.292, 0.3636], ["O", "2c", 0.7885, 0.2893, 0.8621]], "relaxed_in": "r²SCAN+U (U = 1 eV on Cr)", "starting_structure": "a guess, made by putting other elements into another crystal's structure, and relaxing or resizing it with learned potentials"}, "ground_state": {"method": "r²SCAN+U", "program": "dft", "energy_above_hull_meV_per_atom": 19, "magnetic_order": "antiferromagnetic"}, "notes_on_the_results": {"notes": ["HSE06 puts the conduction bottom at Γ, so the electrons' masses may differ from these.", "HSE06 puts the valence top at zone-boundary point k = (0, 0, 0.5), so the holes' masses may differ from these."]}, "run_times": {"this_property": ["r²SCAN+U single point with band energies, 6 runs (20 atoms, 180 k-points, spin-polarised): from 47 s (bands at 1 k-point) to 3.1 min (bands at 302 k-points) on 16 vCPUs, summing to 11 min.", "BoltzTraP2, band interpolation and Boltzmann transport (20 atoms, 14 bands, 652 irreducible k-points): 11 s on 4 vCPUs (Intel Xeon).", "Together these used 2.9 vCPU-hours."]}}